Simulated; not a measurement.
{"material": "TiSb on GaN(0001)", "family": "contacts to nitride semiconductors", "design": {"semiconductor": "GaN", "face": "(0001)", "contact": "TiSb"}, "name": "TiSb on GaN(0001)", "semiconductor": "GaN", "semiconductor_face": "(0001)", "contact": "TiSb", "contact_structure": "relaxed from COD 1531830", "contact_space_group": "P6_3/mmc", "spin": "none, so any magnetic order is left out", "terminating_element": null, "segregated_element": null, "method": "Periodic cells of alternating semiconductor and contact, each with two interfaces and its own orientation of the contact, which takes the strain. The learned potential PET-MAD chose each cell's endings and arrangement. Our DFT code then relaxed all but the semiconductor's middle in r²SCAN (PAW, 480 eV). A barrier joins r²SCAN's Fermi level to the bulk's HSE06 band edges through the electrostatic potential in that middle, with spin–orbit coupling in the valence edge. It is the named face's, and the interface energy is the mean of that face's and the opposite one's. The interface energy is against the bulk semiconductor and the strained contact, whose strain energy is the learned potential's, at the chemical potentials given, which are in the middle of any range that is left free, and against the pure element for any added atoms. That with no reservoir has each cell at the potentials that favour it least, of those that the two crystals allow. A relaxation has settled once its forces are under 0.12 eV/Å and the next step promises under 0.03 eV, or once they are under 0.35 eV/Å and two steps have gained under 0.03 eV.", "check_against_measurements": {"summary": "This method failed its comparison with measurements on such contacts. Against published electron barriers of 13 contacts on GaN and AlN, it was 1.16 eV off (root mean square), though studies of n-type and p-type layers differ by more than that among themselves. Within one study, the difference between two contacts was 1.00 eV off, which is worse than the 0.42 eV of predicting none. AlGaN₂, BN, most compounds and interface energies are unchecked. That comparison came before the search was made to favour stoichiometric faces, and a rerun of most of its cases was still worse than predicting none. The calculated gaps of GaN and AlN are 3.15 and 5.61 eV, against a measured 3.43 (Liu et al., MRS Proceedings) and 6.02 (Physical Review B 82, 075208, 2010). So these values are this method's, and aren't known to be a real contact's.", "properties": {}}, "notes": ["with one cell, the barrier is that of the arrangement found, and another search could give a different one", "on this polar face the barrier is rough, as the potential's slope in the semiconductor's middle is followed in a straight line to the face", "every interface is clean and at 0 K; the search lets the outer 3 to 4 Å of each crystal mix, which for a reactive metal can take up most or all of the contact, as that may be only 11 Å thick", "the search is short and can miss the lowest arrangement, and the barriers have no image lowering or band bending", "the k-mesh is shifted to leave out the zone's centre, so states at a band's very edge aren't sampled; a negative barrier means that the Fermi level lies in the band, and its size is rough", "VASP supplied the band edges' small steps from the k-mesh to the true extrema, and the spin–orbit shift", "in choosing the cells, any more or less N than a stoichiometric face has was priced at whichever end of the semiconductor's range of chemical potentials favours it least", "the search could add or remove outer atoms, so the element that meets the contact needn't be the one that usually ends this face"], "caution": "Some of these results are doubtful; see the notes after them.", "electron_barrier_eV": 1.02, "hole_barrier_eV": 2.14, "hse06_band_gap_eV": 3.15, "interface_energy_J_per_m2": 0.38, "interface_energy_with_no_reservoir_J_per_m2": 1.25, "values_are": "means over the cells", "cells_without_a_result": 0, "barrier_standard_error_eV": 0.27, "barrier_standard_error_is": "from the 0.27 eV by which such a contact's cells usually scatter", "chemical_potentials_against_the_elements_eV": {"Ga": -0.65, "N": -0.65, "Ti": -0.58, "Sb": -0.58}, "cells": [{"contact_face": "(0001)", "contact_strains_percent": [4.0, 4.0], "area_angstrom2": 61.6, "formula": "Ga56N61Sb16Ti22", "electron_barrier_eV": 1.02, "hole_barrier_eV": 2.14, "interface_energy_J_per_m2": 0.38, "rough_electron_barrier_at_the_opposite_face_eV": 0.35, "k_mesh": [4, 4, 1], "largest_force_eV_per_angstrom": 0.117, "relaxation_settled": true, "thickest_mixed_layer_angstrom": 0.5, "contact_atoms": 38, "contact_atoms_over_3.6_angstrom_from_the_semiconductors": 19, "structure_from_the_learned_potential": {"lattice_angstrom": [[-1.594, 8.284, 0.0], [-6.377, -5.523, 0.0], [2.194, -0.171, 35.171]], "species": ["Ti", "Ti", "Ti", "Ti", "Sb", "Sb", "Sb", "Sb", "Ti", "Ti", "Ti", "Ti", "Ti", "N", "N", "N", "N", "N", "N", "N", "Ga", "Ga", "Ga", "Ga", "Ga", "Ga", "N", "N", "N", "N", "N", "N", "N", "Ga", "Ga", "Ga", "Ga", "Ga", "Ga", "Ga", "N", "N", "N", "N", "N", "N", "N", "Ga", "Ga", "Ga", "Ga", "Ga", "Ga", "Ga", "N", "N", "N", "N", "N", "N", "N", "Ga", "Ga", "Ga", "Ga", "Ga", "Ga", "Ga", "N", "N", "N", "N", "N", "N", "N", "Ga", "Ga", "Ga", "Ga", "Ga", "Ga", "Ga", "N", "N", "N", "N", "N", "N", "N", "Ga", "Ga", "Ga", "Ga", "Ga", "Ga", "Ga", "N", "N", "N", "N", "N", "N", "N", "Ga", "Ga", "Ga", "Ga", "Ga", "Ga", "Ga", "Ga", "N", "N", "N", "Ga", "N", "Ga", "N", "Ga", "N", "Ga", "N", "Ga", "Ga", "Ti", "N", "N", "N", "N", "Ti", "N", "Ga", "Ti", "Ti", "Ti", "Sb", "Sb", "Sb", "Sb", "Ti", "Ti", "Ti", "Ti", "Sb", "Sb", "Sb", "Sb", "Ti", "Ti", "Ti", "Ti", "Sb", "Sb", "Sb", "Sb"], "cartesian_positions_angstrom": [[-5.366, -3.966, -15.197], [-2.551, 2.914, -15.232], [-5.902, -0.084, -15.178], [-1.898, -0.944, -15.159], [-5.11, 2.414, -14.039], [-4.19, -1.906, -13.789], [-1.953, 5.301, -13.795], [-1.157, 1.259, -13.459], [-3.64, 0.46, -12.671], [-6.52, -1.654, -12.219], [-3.092, 3.304, -12.277], [-6.522, 3.857, -12.073], [-1.53, -0.917, -10.24], [-7.826, 2.792, -10.802], [-3.212, 0.014, -10.735], [-3.214, 5.538, -10.625], [-4.898, -2.852, -10.741], [-4.766, 2.881, -10.751], [-6.34, -0.142, -10.755], [-1.641, 2.901, -10.711], [-6.288, 1.732, -10.138], [-4.758, -0.993, -10.036], [-3.208, 1.86, -10.011], [-6.506, -3.684, -9.973], [-4.784, 4.666, -9.959], [-1.62, 4.69, -9.941], [-6.35, 1.817, -8.176], [-4.762, -0.94, -8.116], [-3.188, 1.848, -8.108], [-6.406, -3.68, -8.077], [-1.572, -0.91, -8.23], [-4.8, 4.616, -8.056], [-1.588, 4.62, -8.039], [-1.568, 8.263, -7.483], [-3.168, -0.005, -7.471], [-4.795, 2.759, -7.449], [-6.35, 0.005, -7.438], [-3.193, 5.548, -7.442], [-4.8, -2.761, -7.417], [-1.609, 2.774, -7.41], [-4.79, -2.761, -5.5], [-6.365, 0.003, -5.512], [-3.179, -0.002, -5.539], [-4.784, 2.76, -5.52], [0.005, -0.009, -5.545], [-1.599, 2.762, -5.496], [-3.19, 5.535, -5.516], [-6.38, -3.69, -4.855], [-1.591, 4.61, -4.856], [-4.775, -0.918, -4.853], [-6.375, 1.842, -4.854], [-1.588, -0.915, -4.857], [-3.193, 1.837, -4.855], [-4.781, 4.603, -4.856], [-6.377, -3.682, -2.917], [-1.594, 4.602, -2.917], [-4.783, -0.92, -2.917], [-6.377, 1.841, -2.917], [-1.594, -0.92, -2.917], [-3.188, 1.841, -2.917], [-4.783, 4.602, -2.917], [-4.783, -2.761, -2.277], [-6.377, 0.0, -2.277], [-3.188, 0.0, -2.277], [-4.783, 2.761, -2.277], [0.0, 0.0, -2.277], [-1.594, 2.761, -2.277], [-3.188, 5.522, -2.277], [-4.783, -2.761, -0.32], [-6.377, 0.0, -0.32], [-3.188, 0.0, -0.32], [-4.783, 2.761, -0.32], [0.0, 0.0, -0.32], [-1.594, 2.761, -0.32], [-3.188, 5.522, -0.32], [-6.377, -3.682, 0.32], [-1.594, 4.602, 0.32], [-4.783, -0.92, 0.32], [-6.377, 1.841, 0.32], [-1.594, -0.92, 0.32], [-3.188, 1.841, 0.32], [-4.783, 4.602, 0.32], [-6.377, -3.682, 2.277], [-1.594, 4.602, 2.277], [-4.783, -0.92, 2.277], [-6.377, 1.841, 2.277], [-1.594, -0.92, 2.277], [-3.188, 1.841, 2.277], [-4.783, 4.602, 2.277], [-4.783, -2.761, 2.917], [-6.377, 0.0, 2.917], [-3.188, 0.0, 2.917], [-4.783, 2.761, 2.917], [0.0, 0.0, 2.917], [-1.594, 2.761, 2.917], [-3.188, 5.522, 2.917], [-4.79, -2.764, 4.88], [-6.376, -0.006, 4.885], [-3.197, -0.006, 4.88], [-4.787, 2.768, 4.879], [0.012, -0.008, 4.868], [-1.595, 2.757, 4.881], [-3.19, 5.536, 4.878], [-6.377, -3.702, 5.507], [-1.601, 4.604, 5.496], [-4.789, -0.932, 5.512], [-6.374, 1.835, 5.518], [-1.582, -0.897, 5.497], [-3.197, 1.839, 5.481], [-4.783, 4.614, 5.491], [-1.545, 8.25, 8.271], [-1.573, -0.86, 7.455], [-4.775, 4.629, 7.462], [-4.791, -0.96, 7.504], [-3.203, 0.01, 8.069], [-1.627, 4.606, 7.462], [-4.762, 2.782, 8.07], [-6.388, -3.725, 7.458], [-4.812, -2.818, 8.095], [-6.335, 1.807, 7.483], [-3.191, 5.594, 8.039], [-3.207, 1.833, 7.447], [-6.385, -0.034, 8.117], [-1.605, 2.738, 8.033], [-6.492, 3.29, 10.698], [-4.908, -3.133, 10.062], [-3.279, 6.12, 10.009], [-4.642, 3.061, 10.03], [-6.61, -0.342, 10.039], [-3.11, 2.325, 11.025], [-1.65, 2.629, 9.957], [-2.969, -0.507, 10.623], [-4.486, 4.953, 10.804], [-6.505, -2.113, 10.766], [-1.503, 6.312, 10.806], [-0.975, 0.486, 12.272], [-5.429, 1.57, 12.705], [-4.408, -2.047, 12.802], [-2.238, 4.475, 12.782], [-4.778, 4.006, 13.948], [-3.292, 0.205, 13.902], [-6.801, -2.92, 13.989], [-7.788, 1.476, 14.06], [-6.957, 3.658, 15.7], [-3.744, 6.418, 15.506], [-6.04, -0.452, 15.384], [-2.883, 2.367, 15.474], [-7.676, 1.197, 16.999], [-4.384, 4.102, 16.995], [-6.997, -2.584, 16.977], [-3.736, 0.062, 16.962], [-5.288, 1.808, 18.502], [-2.14, 4.623, 18.655], [-4.512, -2.328, 18.311], [-1.307, 0.48, 18.385]]}, "structure_relaxed_in_r2scan": {"lattice_angstrom": [[-1.594, 8.284, 0.0], [-6.377, -5.523, 0.0], [2.234, -0.096, 35.307]], "species": ["Ti", "Ti", "Ti", "Ti", "Sb", "Sb", "Sb", "Sb", "Ti", "Ti", "Ti", "Ti", "Ti", "N", "N", "N", "N", "N", "N", "N", "Ga", "Ga", "Ga", "Ga", "Ga", "Ga", "N", "N", "N", "N", "N", "N", "N", "Ga", "Ga", "Ga", "Ga", "Ga", "Ga", "Ga", "N", "N", "N", "N", "N", "N", "N", "Ga", "Ga", "Ga", "Ga", "Ga", "Ga", "Ga", "N", "N", "N", "N", "N", "N", "N", "Ga", "Ga", "Ga", "Ga", "Ga", "Ga", "Ga", "N", "N", "N", "N", "N", "N", "N", "Ga", "Ga", "Ga", "Ga", "Ga", "Ga", "Ga", "N", "N", "N", "N", "N", "N", "N", "Ga", "Ga", "Ga", "Ga", "Ga", "Ga", "Ga", "N", "N", "N", "N", "N", "N", "N", "Ga", "Ga", "Ga", "Ga", "Ga", "Ga", "Ga", "Ga", "N", "N", "N", "Ga", "N", "Ga", "N", "Ga", "N", "Ga", "N", "Ga", "Ga", "Ti", "N", "N", "N", "N", "Ti", "N", "Ga", "Ti", "Ti", "Ti", "Sb", "Sb", "Sb", "Sb", "Ti", "Ti", "Ti", "Ti", "Sb", "Sb", "Sb", "Sb", "Ti", "Ti", "Ti", "Ti", "Sb", "Sb", "Sb", "Sb"], "cartesian_positions_angstrom": [[-5.342, -4.1, -15.293], [-2.756, 2.872, -15.306], [-6.018, -0.056, -15.218], [-1.973, -1.172, -15.184], [-5.24, 2.319, -13.94], [-4.325, -1.934, -13.846], [-2.032, 5.174, -13.82], [-1.23, 1.187, -13.613], [-3.639, 0.402, -12.636], [-6.621, -1.833, -12.255], [-3.106, 3.151, -12.305], [-6.748, 4.003, -12.233], [-1.538, -0.9, -10.23], [-7.867, 2.816, -10.766], [-3.228, -0.012, -10.717], [-3.219, 5.577, -10.559], [-4.89, -2.855, -10.67], [-4.708, 2.85, -10.706], [-6.357, -0.114, -10.732], [-1.628, 2.878, -10.709], [-6.291, 1.77, -10.196], [-4.805, -0.996, -10.047], [-3.195, 1.84, -10.002], [-6.487, -3.683, -9.946], [-4.807, 4.646, -9.992], [-1.614, 4.704, -9.973], [-6.356, 1.828, -8.168], [-4.769, -0.937, -8.092], [-3.183, 1.839, -8.078], [-6.406, -3.678, -8.034], [-1.58, -0.9, -8.187], [-4.797, 4.611, -8.047], [-1.595, 4.612, -8.036], [-1.571, 8.261, -7.487], [-3.174, -0.012, -7.47], [-4.798, 2.758, -7.47], [-6.358, 0.011, -7.465], [-3.198, 5.549, -7.463], [-4.792, -2.761, -7.429], [-1.612, 2.777, -7.412], [-4.79, -2.762, -5.488], [-6.368, 0.003, -5.51], [-3.182, -0.004, -5.518], [-4.785, 2.758, -5.513], [0.005, -0.009, -5.526], [-1.602, 2.764, -5.48], [-3.19, 5.533, -5.509], [-6.381, -3.69, -4.866], [-1.593, 4.613, -4.868], [-4.78, -0.92, -4.866], [-6.375, 1.839, -4.867], [-1.59, -0.918, -4.866], [-3.196, 1.837, -4.865], [-4.781, 4.602, -4.87], [-6.377, -3.682, -2.917], [-1.594, 4.602, -2.917], [-4.783, -0.92, -2.917], [-6.377, 1.841, -2.917], [-1.594, -0.92, -2.917], [-3.188, 1.841, -2.917], [-4.783, 4.602, -2.917], [-4.783, -2.761, -2.277], [-6.377, 0.0, -2.277], [-3.188, 0.0, -2.277], [-4.783, 2.761, -2.277], [0.0, 0.0, -2.277], [-1.594, 2.761, -2.277], [-3.188, 5.522, -2.277], [-4.783, -2.761, -0.32], [-6.377, 0.0, -0.32], [-3.188, 0.0, -0.32], [-4.783, 2.761, -0.32], [0.0, 0.0, -0.32], [-1.594, 2.761, -0.32], [-3.188, 5.522, -0.32], [-6.377, -3.682, 0.32], [-1.594, 4.602, 0.32], [-4.783, -0.92, 0.32], [-6.377, 1.841, 0.32], [-1.594, -0.92, 0.32], [-3.188, 1.841, 0.32], [-4.783, 4.602, 0.32], [-6.377, -3.682, 2.277], [-1.594, 4.602, 2.277], [-4.783, -0.92, 2.277], [-6.377, 1.841, 2.277], [-1.594, -0.92, 2.277], [-3.188, 1.841, 2.277], [-4.783, 4.602, 2.277], [-4.783, -2.761, 2.917], [-6.377, 0.0, 2.917], [-3.188, 0.0, 2.917], [-4.783, 2.761, 2.917], [0.0, 0.0, 2.917], [-1.594, 2.761, 2.917], [-3.188, 5.522, 2.917], [-4.786, -2.762, 4.867], [-6.375, -0.008, 4.871], [-3.196, -0.003, 4.868], [-4.786, 2.769, 4.866], [0.016, -0.008, 4.856], [-1.596, 2.757, 4.866], [-3.186, 5.538, 4.867], [-6.378, -3.7, 5.509], [-1.6, 4.603, 5.508], [-4.785, -0.928, 5.526], [-6.37, 1.83, 5.527], [-1.581, -0.893, 5.509], [-3.197, 1.839, 5.495], [-4.78, 4.615, 5.499], [-1.536, 8.259, 8.271], [-1.569, -0.854, 7.449], [-4.772, 4.634, 7.454], [-4.784, -0.952, 7.498], [-3.195, 0.015, 8.116], [-1.622, 4.607, 7.46], [-4.759, 2.79, 8.082], [-6.388, -3.718, 7.44], [-4.813, -2.811, 8.1], [-6.33, 1.806, 7.476], [-3.188, 5.6, 8.055], [-3.204, 1.838, 7.445], [-6.382, -0.036, 8.143], [-1.601, 2.74, 8.054], [-6.445, 3.26, 10.687], [-4.947, -3.151, 10.039], [-3.278, 6.09, 9.993], [-4.622, 3.08, 10.034], [-6.591, -0.35, 10.057], [-3.098, 2.332, 11.042], [-1.632, 2.607, 9.963], [-2.95, -0.528, 10.618], [-4.511, 4.968, 10.837], [-6.482, -2.128, 10.778], [-1.494, 6.312, 10.828], [-1.004, 0.434, 12.319], [-5.448, 1.504, 12.689], [-4.46, -2.076, 12.918], [-2.295, 4.485, 12.737], [-4.73, 3.947, 13.967], [-3.366, 0.208, 14.001], [-7.014, -2.899, 13.99], [-7.816, 1.352, 14.121], [-6.997, 3.634, 15.605], [-3.793, 6.372, 15.538], [-6.121, -0.512, 15.498], [-2.972, 2.351, 15.653], [-7.761, 1.306, 17.046], [-4.6, 4.133, 17.059], [-6.953, -2.755, 17.032], [-3.74, -0.045, 17.028], [-5.355, 1.776, 18.526], [-2.192, 4.602, 18.584], [-4.575, -2.322, 18.487], [-1.377, 0.445, 18.522]]}}], "notes_on_the_results": {"notes": ["in cell 1 the two interfaces together hold much more N than the semiconductor's formula gives, as the search could add and remove atoms; a real contact with less N to draw on could have another barrier", "the search could add or remove atoms at the chemical potentials given, as if from a reservoir, and the interface energy includes what that gained; had the two crystals been their only source, with pure elements left over, the same cells would give 1.25 J/m², or less if those elements reacted in turn"]}, "run_times": ["structure search with the learned potential PET-MAD (155 atoms): 973 s on 16 vCPUs (AMD EPYC).", "r²SCAN relaxation in our DFT code (155 atoms): 305 s on 16 vCPUs (Intel Xeon).", "r²SCAN single point in our DFT code (155 atoms): 1,902 s on 16 vCPUs (Intel Xeon)."]}